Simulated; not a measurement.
{"title": "On MgCl₂(10-14), one Mg atom takes 2 NH₂ in exchange for the surface's halide", "sort": "ligand exchange", "process": "A model of a step in thermal atomic layer etching. Materials and reagents are varied systematically, so this pair needn't be a known or workable etch.", "surface": "MgCl₂(10-14). The reacting atom is one of the top Mg atoms, chosen for its low coordination. It starts with 5 Cl as neighbours, of which no Cl is terminal.", "notation": "Each energy is that of its equation's right side less the left, so it's negative where energy is released. What isn't in square brackets is a gas.", "series": [{"series": "On chlorides, heavier halides and chlorinated surfaces, a metal atom takes 2 NH₂ in exchange for the surface's halide", "what_changes": "the surface", "here": "MgCl₂(10-14)"}, {"series": "On the (10-14) face of a dichloride of the CdCl₂ type, a metal atom takes 2 NH₂ in exchange for the surface's halide", "what_changes": "the compound", "here": "MgCl₂"}, {"series": "On MgCl₂(10-14), one Mg atom takes 2 of an anionic ligand in exchange for the surface's halide", "what_changes": "the ligand", "here": "NH₂"}, {"series": "On MgCl₂(10-14), one Mg atom takes one NH₂ after another", "what_changes": "their number", "here": 2}, {"series": "On chlorides, heavier halides and chlorinated surfaces, a metal atom takes as many NH₂ as its valence", "what_changes": "the surface", "here": "MgCl₂(10-14)"}], "method": {"slab": "The slab was cut from the crystal, at r²SCAN+rVV10's lattice, as a stoichiometric and nonpolar one whose ending the learned potential PET-MAD chose. Both its sides were relaxed in r²SCAN+rVV10 before its lowest atoms were held. For this record DFT relaxed all but the 18 held atoms of the slab's 72 (Mg₂₄Cl₄₈), in a periodic cell of 13.03 by 13.03 Å at 113° (1.56 nm²) that is 27.5 Å high.", "dft": "Plane-wave PAW DFT in our DFT code, with a cutoff of 570 eV (around which the plane waves fade out), the Γ point alone, Gaussian smearing of 0.02 eV and a dipole correction. Each gas is one molecule in a box, at the same cutoff. Structures were converged on r²SCAN+rVV10's own forces, to 0.03 eV/Å unless a doubt says otherwise, by our optimiser, in which a learned potential only chooses the next point. Each energy is then a single point with a search for lower electronic states, magnetic ones included. The values in HSE06-D3(BJ), rev-vdW-DF2, RPBE and ωB97M-V are such single points on r²SCAN+rVV10's structures, and not those methods' own minima or saddles. RPBE has no dispersion term, so can put a state that dispersion binds, as it does a large adsorbed molecule, far too high.", "search": "Each changed surface was searched with the potential PET-MAD-S 1.6, learned from r²SCAN without spin, with D3(BJ) added, in 144 to 480 relaxations from random starts, short hot dynamics, ligands placed anew and hops of anions. Only forms in which every ligand is whole and bonded to the reacting atom, and no other metal atom has moved by over 1.6 Å, were counted. Those counts include a deeper search, from new starts and with more moves of anions, for the surface with 2 NH₂ on its Mg atom and 2 Cl fewer and the surface without its Mg atom and 2 Cl. The vacancy was also searched without the limit on moves, which gained 0.1 eV at most. Molecules' shapes and spins were searched with the learned potential OrbMol-v2. DFT relaxed the lowest one or few of each, and its own lowest is given. A lower form may exist.", "crystal": "The bulk crystal is MgCl₂ in the space group R-3m, relaxed in r²SCAN+rVV10, with a 7×7×7 mesh of k-points."}, "known_errors": ["This sort missed our check against the temperatures at which chlorosilanes and TiCl₄ begin to etch fluoride powders, which tests only an order. Over 17 cases, the energy of an atom's whole removal from one flat face in r²SCAN+rVV10 put 28 of 38 like pairs (74%) in the measured order, where the mark was 75% and chance gives 50%. Those cases rest on seven slabs, and no other ligand or sort of surface was tested.", "A search with twice the effort and another seed led DFT to a form of one of the changed surfaces over 0.1 eV lower in 11 of 46 repeated cases (by up to 1.33 eV). Those repeats were made without any deeper search. On halides, slabs with 1.5 to 2.1 times the atoms changed 12 cases' energies by 0.076 eV on average (2.1% of their mean size), and by at most 0.22. VASP, on the same structures and where it found the same total moments, changed 26 cases' energies by 0.035 eV on average (1.3% of their mean size), and by at most 0.18. A finer k-mesh changed 24 cases' energies by 0.007 eV on average (0.2% of their mean size), and by at most 0.08.", "With two or more ligands on the atom, one search alone can miss a far lower form. ", "Molecules and crystals passed our check of the changes between like cases, against measured or tabulated enthalpies, which include the vibrations that these energies lack. r²SCAN+rVV10's mean errors, with their shares of the enthalpies' mean size, were 0.17 eV (5%) for 19 sublimations of halides, 0.10 eV (9%) for 13 gaseous dimers and adducts, 0.31 eV (33%) for 9 gas reactions that each exchange two to four F for Cl (half of it from InF₃ alone) and 0.33 eV (35%) for 4 reactions that form gaseous acetylacetonates. In the first two groups its values mostly lie above the enthalpies. On r²SCAN+rVV10's structures the four shares were 4, 8, 50 and 52% in HSE06-D3(BJ); 11, 10, 39 and 46% in rev-vdW-DF2; 43, 42, 41 and 53% in RPBE; 4, 5, 35 and 24% in ωB97M-V.", "Energies are electronic ones, extrapolated to no smearing, with no zero-point, thermal or entropy terms and no spin–orbit coupling. They hold for this slab and coverage, and the slab's size wasn't varied for this case.", "These are differences between minima. No barrier was calculated, nor any decomposition of the ligands, and each gas is the one written molecule, though some would condense or form larger ones."], "values": [{"quantity": "energy to take up the last ligand from its acid", "definition": "[the surface with 1 NH₂ on its Mg atom and 1 Cl fewer] + NH₃ → [the surface with 2 NH₂ on its Mg atom and 2 Cl fewer] + HCl", "eV": {"r²SCAN+rVV10": 1.09, "HSE06-D3(BJ)": 1.1, "rev-vdW-DF2": 0.99, "RPBE": 0.99, "ωB97M-V": 1.05}, "agreement": "The 4 methods with dispersion agree on the sign, and span 0.11 eV, or 10% of r²SCAN+rVV10's value. RPBE, without dispersion, has the same sign as r²SCAN+rVV10."}, {"quantity": "energy for the atom to leave with its ligands", "definition": "[the surface with 2 NH₂ on its Mg atom and 2 Cl fewer] → [the surface without its Mg atom and 2 Cl] + Mg(NH₂)₂", "eV": {"r²SCAN+rVV10": 4.39, "HSE06-D3(BJ)": 4.45, "rev-vdW-DF2": 4.06, "RPBE": 3.05, "ωB97M-V": 4.37}, "agreement": "The 4 methods with dispersion agree on the sign, and span 0.39 eV, or 9% of r²SCAN+rVV10's value. RPBE, without dispersion, has the same sign as r²SCAN+rVV10."}, {"quantity": "energy for the atom to leave as its plain halide", "definition": "[the starting surface] → [the surface without its Mg atom and 2 Cl] + MgCl₂", "eV": {"r²SCAN+rVV10": 3.39, "HSE06-D3(BJ)": 3.48, "rev-vdW-DF2": 3.07, "RPBE": 1.98, "ωB97M-V": 3.39}, "agreement": "The 4 methods with dispersion agree on the sign, and span 0.41 eV, or 12% of r²SCAN+rVV10's value. RPBE, without dispersion, has the same sign as r²SCAN+rVV10."}, {"quantity": "energy of the whole removal from this site", "definition": "[the starting surface] + 2 NH₃ → [the surface without its Mg atom and 2 Cl] + Mg(NH₂)₂ + 2 HCl", "eV": {"r²SCAN+rVV10": 6.48, "HSE06-D3(BJ)": 6.56, "rev-vdW-DF2": 5.96, "RPBE": 4.96, "ωB97M-V": 6.39}, "agreement": "The 4 methods with dispersion agree on the sign, and span 0.60 eV, or 9% of r²SCAN+rVV10's value. RPBE, without dispersion, has the same sign as r²SCAN+rVV10."}, {"quantity": "energy of the whole removal from the bulk crystal", "definition": "[one Mg atom's share of the bulk crystal] + 2 NH₃ → Mg(NH₂)₂ + 2 HCl", "eV": {"r²SCAN+rVV10": 5.8, "HSE06-D3(BJ)": 5.87, "rev-vdW-DF2": 5.3, "RPBE": 4.5, "ωB97M-V": 5.7}, "agreement": "The 4 methods with dispersion agree on the sign, and span 0.57 eV, or 10% of r²SCAN+rVV10's value. RPBE, without dispersion, has the same sign as r²SCAN+rVV10."}], "states": {"about": "All of these are r²SCAN+rVV10's, unless a key names another method. An atom's number is its place in the cell, and a bonded neighbour is any atom within about 1.3 times the sum of the covalent radii. A slab's gap and edges are those of the whole thin slab at its k-points, surface states and underside included, so they aren't the material's own. Where a molecule has no bound empty level, its LUMO is a state of its box. The dipole is the whole cell's, and is positive where its positive end is on top. Numbers differ from state to state. Positions are those of the reacting atom, its ligands and their bonded neighbours, or of the atoms around a vacancy, with the vacuum along +z.", "each": [{"state": "the starting surface", "formula": "Mg₂₄Cl₄₈", "bonded_neighbours_Å": {"Mg24": "Cl66 2.39, Cl61 2.39, Cl48 2.44, Cl58 2.56, Cl59 2.56"}, "bonds_that_tie_it_to_the_surface_Å": {"Mg24": [2.39, 2.39, 2.44, 2.56, 2.56]}, "bader_charges_e": {"Mg24": 1.74}, "gap_eV": {"r²SCAN+rVV10": 6.11, "HSE06-D3(BJ)": 6.69}, "band_edges_from_the_vacuum_eV": {"r²SCAN+rVV10": {"highest_filled": -7.84, "lowest_empty": -1.73}, "HSE06-D3(BJ)": {"highest_filled": -8.43, "lowest_empty": -1.74}}, "dipole_e_Å": 0.01, "positions_Å": "Mg24 9.83 1.74 13.87; Cl48 9.98 1.96 11.45; Cl58 9.31 4.24 13.98; Cl59 12.34 2.24 13.98; Cl61 10.53 -0.49 14.39; Cl66 7.51 1.51 14.39"}, {"state": "the surface with 1 NH₂ on its Mg atom and 1 Cl fewer", "formula": "Mg₂₄NH₂Cl₄₇", "other_starts_relaxed_by_dft_lie_higher_by_eV": [0.23, 0.23], "bonded_neighbours_Å": {"Mg24": "N72 2.06, Cl65 2.41, Cl48 2.44, Cl60 2.59, Cl58 2.66"}, "bonds_that_tie_it_to_the_surface_Å": {"Mg24": [2.41, 2.44, 2.59, 2.66]}, "ligands'_bonds_to_metal_atoms_Å": ["NH₂: N72–Mg15 2.06, N72–Mg24 2.06"], "rise_from_its_starting_place_Å": -0.04, "bader_charges_e": {"Mg24": 1.73, "N72": -1.52, "sum over the ligands": -0.82}, "gap_eV": {"r²SCAN+rVV10": 5.52, "HSE06-D3(BJ)": 6.23}, "dipole_e_Å": 0.14}, {"state": "the surface with 2 NH₂ on its Mg atom and 2 Cl fewer", "formula": "Mg₂₄N₂H₄Cl₄₆", "other_starts_relaxed_by_dft_lie_higher_by_eV": [0.15, 0.16, 0.22], "bonded_neighbours_Å": {"Mg24": "N74 2.08, N71 2.08, Cl48 2.45, Cl58 2.71, Cl60 2.71"}, "bonds_that_tie_it_to_the_surface_Å": {"Mg24": [2.45, 2.71, 2.71]}, "ligands'_bonds_to_metal_atoms_Å": ["NH₂: N71–Mg15 2.07, N71–Mg24 2.08", "NH₂: N74–Mg23 2.07, N74–Mg24 2.08"], "rise_from_its_starting_place_Å": -0.07, "bader_charges_e": {"Mg24": 1.73, "N71": -1.52, "N74": -1.52, "sum over the ligands": -1.65}, "gap_eV": {"r²SCAN+rVV10": 5.16, "HSE06-D3(BJ)": 5.87}, "band_edges_from_the_vacuum_eV": {"r²SCAN+rVV10": {"highest_filled": -6.67, "lowest_empty": -1.51}, "HSE06-D3(BJ)": {"highest_filled": -7.39, "lowest_empty": -1.52}}, "dipole_e_Å": 0.28, "positions_Å": "Mg15 12.64 -0.24 13.83; Mg23 6.91 3.55 13.83; Mg24 9.72 1.57 13.80; Cl48 9.99 1.98 11.40; Cl58 9.34 4.25 13.98; Cl60 12.34 2.27 13.98; N71 10.60 -0.28 14.17; H72 10.41 -0.60 15.12; H73 10.15 -1.00 13.61; N74 7.67 1.65 14.15; H75 7.43 1.33 15.09; H76 7.19 0.97 13.57"}, {"state": "NH₃", "formula": "NH₃", "bonded_neighbours_Å": {"H1": "N2 1.01"}, "bader_charges_e": {"H1": 0.35, "N2": -1.05}}, {"state": "HCl", "formula": "HCl", "bonded_neighbours_Å": {"H1": "Cl2 1.28"}, "bader_charges_e": {"H1": 0.29, "Cl2": -0.29}}, {"state": "the surface without its Mg atom and 2 Cl", "formula": "Mg₂₃Cl₄₆", "bonded_neighbours_Å": {"Cl46": "Mg20 2.39, Mg17 2.39", "Cl63": "Mg23 2.30, Mg17 2.50", "Cl57": "Mg15 2.29, Mg20 2.50", "Mg17": "Cl46 2.39, Cl63 2.50, Cl49 2.51, Cl56 2.58, Cl44 2.59, Cl32 2.61", "Mg23": "Cl63 2.30, Cl62 2.34, Cl56 2.39, Cl54 2.40", "Mg15": "Cl57 2.29, Cl59 2.34, Cl47 2.39, Cl58 2.40", "Cl56": "Mg23 2.39, Mg14 2.50, Mg17 2.58", "Mg14": "Cl44 2.46, Cl31 2.47, Cl40 2.47, Cl56 2.50, Cl41 2.53, Cl54 2.54"}, "gap_eV": {"r²SCAN+rVV10": 5.61, "HSE06-D3(BJ)": 6.21}, "dipole_e_Å": 0.23, "positions_Å": "Mg14 6.40 6.47 11.41; Mg15 13.34 -0.01 13.90; Mg17 9.42 4.27 11.63; Mg23 6.79 4.21 13.86; Cl46 9.98 1.95 11.47; Cl56 6.86 4.01 11.48; Cl57 12.39 2.07 14.11; Cl63 9.07 4.16 14.10"}, {"state": "Mg(NH₂)₂", "formula": "MgN₂H₄", "bonded_neighbours_Å": {"Mg1": "N5 1.89, N2 1.89"}, "bader_charges_e": {"Mg1": 1.7, "N2": -1.54, "N5": -1.54}, "homo_lumo_gap_eV": {"r²SCAN+rVV10": 4.06, "HSE06-D3(BJ)": 4.59}, "positions_Å": "Mg1 9.01 8.04 8.04; N2 10.89 8.01 8.18; H3 11.53 7.40 7.68; H4 11.46 8.61 8.76; N5 7.13 8.06 7.89; H6 6.47 7.54 8.46; H7 6.58 8.61 7.24"}, {"state": "MgCl₂", "formula": "MgCl₂", "bonded_neighbours_Å": {"Mg1": "Cl3 2.17, Cl2 2.17"}, "bader_charges_e": {"Mg1": 1.7, "Cl3": -0.85}}]}, "run_times": ["r²SCAN+rVV10 relaxation in our DFT code, with the learned potential PET-MAD choosing the steps, 10 runs (69 to 76 atoms): 32 to 525 s each on 16 vCPUs (AMD EPYC, Intel Xeon).", "r²SCAN+rVV10 single point in our DFT code, with a search for lower electronic states, 10 runs (69 to 76 atoms): 41 to 220 s each on 16 vCPUs (AMD EPYC, Intel Xeon).", "search for low forms with the learned potential PET-MAD and D3(BJ), 7 runs (69 to 76 atoms): 631 to 1,214 s each on 16 vCPUs (AMD EPYC, Intel Xeon).", "search for low forms with the learned potential PET-MAD and D3(BJ) (72 atoms): 711 s on 32 vCPUs (AMD EPYC).", "rev-vdW-DF2 single point in our DFT code, with a search for lower electronic states, 5 runs (69 to 76 atoms): 30 to 98 s each on 16 vCPUs (AMD EPYC, Intel Xeon).", "RPBE single point in our DFT code, with a search for lower electronic states, 5 runs (69 to 76 atoms): 20 to 40 s each on 16 vCPUs (AMD EPYC, Intel Xeon 6975P-C).", "HSE06-D3(BJ) single point in our DFT code, with a search for lower electronic states, 3 runs (69 to 72 atoms): 12 to 16 s each on one H200.", "ωB97M-V single point in our DFT code, with a search for lower electronic states, 3 runs (69 to 72 atoms): 26 to 29 s each on one H200.", "HSE06-D3(BJ) single point in our DFT code, with a search for lower electronic states, 2 runs (74 to 76 atoms): 13 s each on one H100.", "ωB97M-V single point in our DFT code, with a search for lower electronic states, 2 runs (74 to 76 atoms): 29 to 31 s each on one H100.", "search for a molecule's low forms with the learned potential OrbMol-v2, 4 runs (2 to 7 atoms): 8 to 24 s each on 8 vCPUs (AMD EPYC, Intel Xeon).", "r²SCAN+rVV10 relaxation of a molecule in our DFT code, with the learned potential OrbMol-v2 choosing the steps, 4 runs (2 to 7 atoms): 13 to 44 s each on 16 vCPUs (AMD EPYC, Intel Xeon).", "r²SCAN+rVV10 single point of a molecule in our DFT code, with a search for lower electronic states, 4 runs (2 to 7 atoms): 36 to 81 s each on 8 vCPUs (AMD EPYC, Intel Xeon).", "rev-vdW-DF2 single point of a molecule in our DFT code, with a search for lower electronic states, 4 runs (2 to 7 atoms): 21 to 50 s each on 8 vCPUs (AMD EPYC, Intel Xeon).", "RPBE single point of a molecule in our DFT code, with a search for lower electronic states, 4 runs (2 to 7 atoms): 9 to 29 s each on 8 vCPUs (AMD EPYC, Intel Xeon).", "HSE06-D3(BJ) single point of a molecule in our DFT code, with a search for lower electronic states, 4 runs (2 to 7 atoms): 17 to 188 s each on 8 vCPUs (AMD EPYC, Intel Xeon).", "ωB97M-V single point of a molecule in our DFT code, with a search for lower electronic states, 3 runs (2 to 4 atoms): 52 to 191 s each on 8 vCPUs (AMD EPYC, Intel Xeon).", "a run of our DFT code that needed more memory (7 atoms): 72 s on 8 vCPUs (AMD EPYC).", "ωB97M-V single point of a molecule in our DFT code, with a search for lower electronic states (7 atoms): 17 s on one H100.", "r²SCAN+rVV10 single point of the bulk crystal in our DFT code, with a search for lower electronic states (3 atoms): 4 s on 16 vCPUs (AMD EPYC).", "rev-vdW-DF2 single point of the bulk crystal in our DFT code, with a search for lower electronic states (3 atoms): 4 s on 16 vCPUs (AMD EPYC).", "RPBE single point of the bulk crystal in our DFT code, with a search for lower electronic states (3 atoms): 4 s on 16 vCPUs (AMD EPYC).", "HSE06-D3(BJ) single point of the bulk crystal in our DFT code, with a search for lower electronic states (3 atoms): 69 s on 16 vCPUs (AMD EPYC).", "ωB97M-V single point of the bulk crystal in our DFT code, with a search for lower electronic states (3 atoms): 16 s on one H200."]}